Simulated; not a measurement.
{"formula": "VTcSe4", "space_group": "Cm", "property": "optical response and colour of a metal", "method": {"name": "r²SCAN+rVV10", "program": "dft", "known_error": "In our tests on 21 metals, its reflectance near 633 nm missed the measured one by 4 percentage points in the median, but by 19 to 28 in copper, TiN and AuAl₂, and in an earlier test by 38 in VN."}, "notes": ["The spectrum is that of independent particles, without local fields or spin–orbit coupling. The free electrons' damping isn't calculated, but taken as 0.1 eV. The transitions between bands are smeared by 0.1 eV, and their lifetimes, which would smooth peaks and dips, are left out.", "A reflectance is a flat surface's at normal incidence, and the colour is that of its mirror reflection in daylight. They and ε are means over polarisations. The film is free-standing and has that mean ε, and the sunlight is AM1.5G. The sphere is far smaller than the wavelength, and a value for a range is a mean over photon energy. The dip is the lowest clear local minimum from 390 to 750 nm, and its place is only rough.", "Local fields would change ε most for light polarised perpendicular to its layers.", "The lowest plasmon is taken as the first energy at which ε₁ rises through zero with an ε₂ under 2, or under 5 if that zero is sharp. The strongest peak of energy loss can lie far higher."], "values": {"unscreened_plasma_energy_of_free_electrons_eV": 1.14, "least_unscreened_plasma_energy_over_polarisations_eV": 0.56, "polarisation_of_plasmon_and_onset": "in the direction in which the crystal conducts best", "lowest_plasmon_eV": 7.4, "interband_onset_eV": null, "reflectance_percent": {"450 nm": 44, "550 nm": 40, "633 nm": 36, "650 nm": 37}, "permittivity_at_633_nm": {"ε1": 12, "ε2": 8.3}, "dip_in_reflectance": {"wavelength_nm": 630, "reflectance_percent": 36}, "interband_ε2": {"0.5 eV": 20, "0.75 eV": 21, "1 eV": 11, "1.25 eV": 11, "1.5 eV": 9.3, "2 eV": 8.2, "3 eV": 14, "5 eV": 9.8}, "colour_CIELAB": {"L*": 69, "a*": -2, "b*": -4, "C*": 5}, "sunlight_absorbed_by_an_opaque_piece_percent": 60, "daylight_through_a_10_nm_film_percent": 34, "width_of_hyperbolic_range_eV": 0.0, "absorption_of_a_small_sphere_in_water_um2_per_um3": {"400 to 700 nm": 7.9, "700 to 1350 nm": 4.2}, "mean_interband_ε2_from_800_to_2500_nm": 14}, "structure": {"cell": {"a": 13.218, "b": 3.236, "c": 5.822, "beta": 102.26}, "sites": [["V", "2a", 0, 0, 0], ["Tc", "2a", 0.4888, 0, 0.6101], ["Se", "2a", 0.0997, 0, 0.4276], ["Se", "2a", 0.3902, 0, 0.1758], ["Se", "2a", 0.6328, 0, 0.9605], ["Se", "2a", 0.855, 0, 0.6632]], "relaxed_in": "r²SCAN+rVV10", "starting_structure": "a calculated one from the Alexandria database"}, "ground_state": {"method": "r²SCAN+rVV10", "program": "dft", "energy_above_hull_meV_per_atom": 57, "magnetic_order": "none"}, "notes_on_the_results": {"notes": ["The free electrons' plasma energy is 1.14 eV (1.4 along b, 1.3 at 3° from c and 0.6 nearly perpendicular to the bc plane). The plasmon is given for light polarised in the direction in which the crystal conducts best. That polarisation's ε₁ first rises through zero at 0.99 eV, but with an ε₂ of 17 that is too damped to count as a plasmon. The lowest zero that is sharp, or has little loss, is the plasmon at 7.40 eV.", "Up to 8 eV, the mean ε₂ of the transitions between bands has a local peak of 15 at 2.7 eV. For light polarised in the direction in which the crystal conducts best, the ε₂ of the transitions between bands is already over 1 at 0.3 eV, the lowest energy that is looked at, so no onset is given. A clear window, in which it stays under 1 just above the plasmon, is looked for only where the plasmon lies under 5 eV.", "At 633 nm, depending on the polarisation, the reflectance runs from 31 to 41%, a contrast of 10 points.", "Between 0.5 and 5 eV, a small sphere of it in water absorbs with its most prominent peak at 1.92 eV, where its cross-section for each volume is 5.7 μm² per μm³ and ε is 8.4 + 11i for the polarisation that absorbs most. By 5 eV that cross-section has risen further, to 50. The sphere's plasmon needs ε₁ near −3.5 and a small ε₂.", "From 3.95 eV to 5.52 eV, ε₁ is negative for one polarisation and positive for another, and that is the widest of several such stretches. But to count as hyperbolic it has to be larger in size than ε₂ in both, and no such range is 0.05 eV wide. Within that stretch it comes nearest at 4.92 eV, where ε is −4.6 + 9.2i along c and 4.1 + 11i perpendicular to the bc plane."]}, "run_times": {"this_property": ["r²SCAN+rVV10 single point with independent-particle optics (6 atoms, 600 k-points, 300-point k-mesh for the optics, 93 bands, k·p interpolation between the k-points): 44 s on 16 vCPUs (Intel Xeon)."]}}